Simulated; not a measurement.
{"material": "amorphous Si₇₁Ca₂₉ oxynitride with 66% N", "nominal_atomic_percent": {"Ca": 12.69, "N": 37.12, "O": 19.13, "Si": 31.06}, "how_its_cells_were_made": "The learned potential PET-MAD-S 1.6 cooled 6 melts of about 100 atoms (starting temperature 3400 to 4100 K) at 74 to 91 K/ps, with its pressure corrected to DFT's, to 45% of their starting temperature, and then to 300 K in a few ps. VASP, in r²SCAN+rVV10 without spin, then relaxed each glass's atoms and volume at 0 K. Springs kept the hot anions from pairing. So fast a quench leaves more disorder than a real glass has, and the composition may really crystallise or unmix.", "cell": "Number 2 of 6. One cell's values scatter about the glass's.", "atoms_in_the_cell": {"Ca": 12, "N": 36, "O": 18, "Si": 30}, "structure": {"method": "A learned potential's quench, last relaxed in r²SCAN+rVV10 by our DFT code.", "cubic_cell_side_angstrom": 10.674, "positions_angstrom": {"Ca": [[4.23, 0.48, 5.35], [4.8, 8.59, 8.92], [2.79, 0.32, 0.78], [3.22, 4.9, 6.67], [9.4, 6.29, 2.58], [2.11, 3.42, 9.93], [5.43, 1.92, 9.94], [4.76, 3.03, 3.57], [6.02, 8.64, 2.46], [9.82, 9.52, 1.64], [2.51, 8.77, 3.24], [9.37, 2.55, 0.72]], "N": [[5.4, 7.25, 6.85], [7.99, 8.4, 10.28], [1.08, 5.2, 0.24], [1.21, 3.86, 5.68], [6.45, 10.45, 8.98], [7.73, 5.82, 1.04], [9.72, 3.09, 7.24], [6.81, 2.38, 7.73], [10.13, 9.18, 8.59], [8.99, 0.33, 10.48], [4.73, 4.11, 8.32], [8.44, 4.76, 4.02], [9.84, 2.14, 3.19], [7.02, 4.93, 6.67], [2.02, 2.45, 3.79], [2.61, 1.53, 6.67], [6.49, 10.54, 1.05], [8.67, 0.78, 7.26], [0.84, 5.2, 3.02], [9.74, 5.59, 6.29], [8.55, 10.49, 4.39], [8.28, 7.54, 7.44], [3.2, 6.46, 1.96], [1.11, 4.86, 8.21], [3.34, 4.91, 4.28], [0.54, 1.04, 8.61], [7.52, 3.15, 2.05], [0.63, 0.06, 3.12], [6.49, 6.26, 9.16], [7.84, 2.36, 5.05], [5.89, 0.91, 3.67], [1.45, 7.49, 9.26], [0.18, 1.11, 5.67], [5.58, 7.56, 0.61], [3.18, 8.63, 0.24], [0.77, 7.67, 1.5]], "O": [[3.9, 5.97, 10.05], [6.38, 0.24, 6.17], [6.7, 8.6, 4.82], [1.12, 2.05, 1.11], [9.75, 6.49, 9.37], [3.98, 8.97, 5.22], [0.83, 9.91, 10.66], [5.8, 4.14, 0.1], [4.13, 10.14, 2.48], [9.34, 7.86, 4.94], [4.95, 3.15, 5.81], [8.27, 8.34, 2.76], [5.45, 4.92, 2.54], [5.0, 7.04, 3.94], [0.52, 7.79, 6.7], [4.53, 1.79, 1.4], [3.18, 1.13, 9.33], [2.17, 9.7, 7.89]], "Si": [[0.85, 1.76, 2.69], [8.22, 2.45, 6.75], [0.98, 8.57, 8.06], [8.22, 8.82, 4.29], [7.04, 0.58, 7.66], [4.21, 5.81, 3.19], [1.77, 4.29, 4.05], [6.73, 4.55, 1.48], [10.34, 10.55, 9.58], [8.33, 4.97, 5.61], [8.4, 3.15, 3.51], [0.66, 5.95, 9.46], [1.45, 6.03, 1.68], [7.44, 10.15, 10.39], [0.14, 4.4, 6.93], [1.53, 8.34, 0.11], [6.81, 6.53, 7.5], [5.22, 7.95, 5.35], [5.78, 3.61, 7.09], [2.21, 0.72, 8.08], [7.14, 0.8, 4.74], [1.57, 2.15, 5.5], [5.37, 0.56, 2.09], [10.23, 1.37, 7.24], [9.66, 7.25, 6.41], [3.97, 7.16, 0.58], [10.06, 0.67, 4.2], [9.01, 7.92, 8.98], [5.24, 5.13, 9.55], [7.03, 6.96, 0.03]]}}, "density": {"method": "The volume that VASP's r²SCAN+rVV10 gave after the learned potential's quench.", "known_error": "It was 4% from the measured density (root mean square) in 45 oxide glasses and dense films.", "g_per_cm3": 2.89}, "thermal_conductivity": {"method": "Calculated by the harmonic theory of Allen and Feldman, in r²SCAN+rVV10 without spin, by our plane-wave PAW DFT code. That relaxed the cell's atoms again at its volume, to 0.003 eV/Å, and found its force constants by perturbation theory, at 500 eV and Γ. They were interpolated to 4×4×4 wavevectors, with the long-ranged forces of the Born charges. A mode's diffusivity sums its couplings to the others by the heat flux, and we gave that sum's delta function a Gaussian's standard deviation of 1.6 meV, which is four spacings of the lower half of the modes. The modes have Bose–Einstein statistics, and the structure is frozen at every temperature. Anharmonicity, the long free paths of sound waves, any electrons' heat and a film's interfaces are left out.", "known_error": "It usually reads low, and it failed its check on films. For about 55 bulk oxide glasses at room temperature, it gave a median 0.8 of the measured value, and 0.65 to 1.1 for eight in ten. About a quarter of those were measured as diffusivities, which we multiplied by our own heat capacities. For 19 oxide and nitride films the median was 0.8 too, but that range was 0.5 to 1.6, and it predicted the changes between one laboratory's films no better than assuming none. In–Zn and In–Ga–Zn oxides read 0.45 to 0.75, and no oxide of Hf or Zr could be checked. Other temperatures are nearly unchecked, and the cold values can be much lower still, as Si₃N₄'s was at 100 K.", "at_300_k_w_per_m_k": 0.967, "along_x_y_and_z_at_300_k_w_per_m_k": [0.862, 0.97, 1.07], "by_temperature_w_per_m_k": {"100 K": 0.434, "150 K": 0.639, "200 K": 0.785, "250 K": 0.89, "300 K": 0.967, "400 K": 1.07, "500 K": 1.13, "600 K": 1.17}}, "dielectric_response": {"method": "Perturbation theory in r²SCAN+rVV10 by our DFT code, on a shifted 2×2×2 mesh, with the ions' part from the harmonic modes at Γ. One soft mode can dominate that part in a cell.", "known_error": "These weren't themselves checked against measurements. In 356 oxide cells both constants were a median 2% above those of a method in VASP, whose static constant erred by about 25% against measured oxides. That one was 1.6 to 1.8 times too high for five of nine films with much La or Zr, and only 0.4 to 0.6 of the four highest measured constants, those of Nb₂O₅, SrTa₂O₆, LaLuO₃ and a bismuth borate.", "electronic_dielectric_constant": 3.55, "static_dielectric_constant": 11.3, "mean_born_charges_e": {"Ca": 2.43, "N": -2.37, "O": -2.03, "Si": 3.09}}, "run_times": ["r²SCAN+rVV10 relaxation, perturbation theory with a field and Allen–Feldman sums in our DFT code (96 atoms): 362 s on 16 vCPUs (AMD EPYC)."]}